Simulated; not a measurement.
{"formula": "NaBaMoN3", "space_group": "C2/c", "property": "refractive index and optical absorption", "method": {"name": "r²SCAN by independent particles, moved to HSE06's gap, without excitons, local fields, phonons or spin–orbit coupling", "program": "dft", "known_error": "In our tests on 54 crystals with direct gaps over 1.2 eV, it missed the refractive index measured below the gap by 3% on average, while Abbe numbers were about a quarter too high, and absorption near the edge was often only half the measured."}, "notes": ["The onsets share the error of HSE06's gap. In our tests on 150 semiconductors to which it gave 1 to 4 eV, HSE06 missed the measured gap by 0.3 eV on average, and was up to about 1 eV too narrow in ionic ones.", "The remaining notes are on the crystal's structure and ground state.", "The gap in r²SCAN is typically 20 to 30% too narrow, by our tests."], "caution": "Some of these results are doubtful; see the notes after them.", "values": {"refractive_index_at_long_wavelengths": 2.66, "electronic_permittivity": 7.09, "refractive_index_at_589_nm": 3.35, "refractive_index_at_589_nm_by_polarisation": {"at 12° from a": 2.88, "along b": 2.89, "at 22° from c": 4.26}, "birefringence_at_long_wavelengths": 0.479, "birefringence_at_589_nm": 1.383, "abbe_number": null, "onset_of_direct_absorption_at_1_per_μm_eV": 2.07, "onset_above_band_gap_eV": 0.0, "onset_of_direct_absorption_at_10_per_μm_eV": 2.45, "direct_absorption_at_589_nm_per_μm": 3.2, "efficiency_of_an_ideal_solar_cell_0.5_μm_thick_by_direct_absorption_percent": 21.0}, "structure": {"cell": {"a": 5.961, "b": 11.19, "c": 5.602, "beta": 100.17}, "sites": [["Na", "4e", 0, 0.0705, 0.25], ["Ba", "4e", 0, 0.764, 0.25], ["Mo", "4e", 0, 0.451, 0.25], ["N", "4e", 0, 0.2881, 0.25], ["N", "8f", 0.2109, 0.4627, 0.9854]], "relaxed_in": "r²SCAN", "starting_structure": "a calculated one from the Alexandria database"}, "ground_state": {"method": "r²SCAN", "program": "dft", "energy_above_hull_meV_per_atom": 1, "magnetic_order": "none"}, "notes_on_the_results": {"notes": ["Every transition is moved up by 0.59 eV, which makes the least direct gap 2.07 eV, as in HSE06. That is also its band gap.", "The transition across r²SCAN's least direct gap, at Γ, is weak: its Kane energy 2|p|²/m is 0.66 eV, as a mean over polarisations. The first transition at that point whose mean Kane energy is 1 eV or more lies 2.76 eV higher.", "Some polarisation reaches 1 per μm at 2.07 eV, and at 2.57 eV all of them do, a spread of 0.49 eV. The first polarisation lies at 41° from c and the last along b, 90° apart.", "Up to 9 eV, the mean ε₂, smoothed by 0.1 eV, has peaks of 6.4 at 2.7 eV, 5.3 at 3.3 eV, 6.5 at 5.2 eV and 7.3 at 6.8 eV.", "Light of 589 nm lies above the direct gap, so the index there is the real part of a complex one, which we haven't tested and which can change fast with the wavelength. The mean index rises by 0.4216 from 656 to 486 nm, for an Abbe number of 5.6, which doesn't count, since the crystal absorbs at or near those wavelengths.", "The mean indices, the absorption, its onsets and the efficiency are from n and k averaged over the three principal polarisations, whose permittivities are the eigenvalues of the complex tensor. The electronic permittivity is the mean of those eigenvalues in the static limit, and so needn't be the mean index squared. At 589 nm the three polarisations have indices of 2.89, 2.90 and 4.25, and coefficients 4πk/λ of 0.01, 1.2 and 8.5 per μm. The onsets that are given for single polarisations are for linear ones, which needn't be these. Where the polarisations differ much, a real film or powder can be far from their mean, depending on its grains' size and orientation.", "Sunlight (AM1.5G) offers 13.0 mA/cm² above the band gap of 2.07 eV, of which a film 500 nm thick on a mirror, with no reflection at its front, absorbs 12.9. With only the radiative loss of a perfect absorber with that gap, a film's efficiency would be 21.0%."]}, "run_times": {"this_property": ["HSE06 single point with band energies (12 atoms, 90 k-points, bands at 7 k-points): 28 s on 16 vCPUs (Intel Xeon).", "r²SCAN single point with independent-particle optics (12 atoms, 96 k-points, 24-point k-mesh for the optics, 107 bands, k·p interpolation between the k-points): 56 s on 4 vCPUs (Intel Xeon).", "r²SCAN single point with independent-particle optics (12 atoms, 96 k-points, 1 k-point for the optics, 37 empty bands): 26 s on 4 vCPUs (Intel Xeon).", "Together these used 13 vCPU-minutes."]}}